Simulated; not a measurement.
{"material": "amorphous SiO₂/largely crystalline HfO₂ with an oxide layer of 75% Ti and 25% Ho", "family": "dipole layers between amorphous silica and largely crystalline hafnia", "design": {"dopant": "Ho", "codopant": "Ti", "share": 75}, "added_cations_1e14_per_cm2": {"Ho": 1.81, "Ti": 5.44}, "method": "Learned potentials made this structure. NEP89 quenched the two films, and PET-MAD relaxed them, and then, with every mass set to 25 u, melted the middle of the stack at 5000 K, held it at 3200 K for 4.5 ps, cooled it to 1400 K in 9 ps and then to 100 K, and relaxed it. r²SCAN in our DFT code at 500 eV (PAW, Γ point, dipole correction) then relaxed it for up to 12 steps, towards 0.12 eV/Å. Atoms tagged 0 stayed where the potentials put them, and those tagged 2 moved as one body. The undoped stacks' and crystalline oxides' values were calculated beforehand in our DFT code, with the same PAW files. A threshold shift is the vacuum step of a blank, which is the same stack with a layer of HfO₂, less this stack's. The learned potential is poor for open 4f shells, so it melted Y in place of Ho, and only the DFT relaxation tells the two apart. There Ho is trivalent, with its 4f electrons held in the core, so their levels are left out of the gap.", "check_against_measurements": "This method missed its check: for six elements, differences between mean shifts were 0.32 V off, where 0.25 was allowed and predicting no change gives 0.44. That supports a large change's direction, and not its size. The other quantities are unchecked. No measured shift was compared for Ho. Measured with Ti alone, in other stacks: about +0.25 V for 1 nm of its oxide (Maeng et al., Applied Physics Letters 96, 082905, 2010).", "limits": "There is no silicon channel, gate metal or fixed charge, and the layer was put at the interface by hand. The potentials have no explicit long-range electrostatics. PET-MAD's energies favour large dipoles more than r²SCAN's do, so it probably exaggerates differences between layers. The slab's free faces can set its gap. The melt's height is fixed by an assumed volume for each oxide, which the added thickness mostly repeats.", "note": "This is one small glass. Its step scatters from glass to glass by 0.6 to 1.2 V, depending on the layer, so only the mean of many is a prediction. A state's shares are as our DFT code divides it among the atoms, and another division would give other shares.", "caution": "Some of these results are doubtful; see the notes after them.", "zero_of_the_shifts": "The blank only adds HfO₂ to HfO₂, which should shift nothing, yet its vacuum step lies 0.26 ± 0.05 V from that of the stack with no layer, for an unknown cause. So the zero of these shifts is unsure by about that much, and those from the blank were mostly more negative than the measured ones. This layer's mean shift is negative from the blank and positive from the stack with no layer, so the calculation doesn't show which way it moves a threshold.", "threshold_shift_of_all_cells_V": {"mean": -0.212, "standard_error": 0.063, "cells": 127, "mean_from_the_stack_with_no_layer": 0.057}, "r2SCAN": {"vacuum_step_hafnia_less_silica_eV": -1.164, "slab_gap_eV": 3.346, "highest_filled_state_shares": {"O": 0.96, "Si": 0.0, "Hf": 0.04, "Ti": 0.0, "Ho": 0.0}, "lowest_empty_state_shares": {"O": 0.22, "Si": 0.01, "Hf": 0.03, "Ti": 0.74, "Ho": 0.0}, "threshold_shift_V": 0.019, "largest_force_left_eV_per_angstrom": 0.487, "dopants": {"Ho": {"effective_coordination_number": 6.56, "oxygen_bond_angstrom": 2.344, "share_of_its_oxygens_on_Si": 0.43, "share_of_its_oxygens_on_Hf": 0.64}, "Ti": {"effective_coordination_number": 4.27, "oxygen_bond_angstrom": 1.858, "share_of_its_oxygens_on_Si": 0.43, "share_of_its_oxygens_on_Hf": 0.43}}, "Si_O_Si_bridges": 42, "oxygens_on_one_Si": 12, "O_O_bonds": 0}, "structure_from_the_learned_potentials": {"cell_angstrom": [10.5, 10.5, 29.0], "elements": "O O O O O O O O O Si O O Si Si O Si Si Si O O O O O O O Si O O O O O Si O O O O O O O O O O Si Si Si O Si O O O Si O O O Si Si O O Si Si Si O Si O Si Si O O Si O Si Si O Hf O O Hf Hf Hf O O Hf Hf O O O O Hf O O O O Hf Hf Hf Hf Hf O O O O Hf Hf O O O Hf O Hf O O O Hf Hf O O Hf O O Hf O Hf O O O Hf Hf O O O O O O Hf O O O O O O O O O O Ti Ti O O O O O O O Ti Ti O O Ti O O O O Ho Ti O O Ho", "tags": "01101110110101000101001000100111001000011100110111111101000100000100111121112212122111121122111111222112222212221121222222121221111122122212111111111111111111111111111", "positions_angstrom": [[2.528, 2.356, 7.936], [3.047, 7.992, 10.944], [6.631, 0.628, 13.02], [9.384, 2.866, 5.663], [2.71, 2.11, 12.569], [0.123, 3.812, 11.72], [8.494, 2.351, 12.568], [5.701, 1.542, 8.321], [4.006, 2.086, 10.27], [2.758, 6.834, 9.9], [9.777, 0.232, 5.933], [1.748, 5.785, 10.73], [1.121, 2.605, 8.71], [6.848, 2.205, 12.483], [4.651, 5.591, 5.394], [5.046, 5.304, 8.548], [5.757, 1.38, 6.709], [9.217, 0.004, 9.79], [10.267, 6.33, 7.749], [6.318, 3.255, 13.545], [6.161, 8.542, 8.051], [0.676, 4.146, 8.554], [7.646, 6.05, 12.231], [8.3, 8.687, 6.382], [2.06, 7.514, 8.534], [2.782, 2.344, 6.318], [1.26, 8.79, 12.6], [6.246, 7.569, 5.608], [6.214, 5.723, 7.516], [10.243, 9.828, 10.806], [9.371, 1.605, 10.263], [1.099, 5.112, 12.11], [2.756, 3.814, 5.63], [6.211, 10.37, 6.234], [6.459, 2.209, 10.916], [10.495, 1.789, 7.869], [9.468, 9.701, 8.388], [2.093, 6.323, 6.224], [4.251, 1.66, 6.095], [7.442, 7.427, 9.997], [1.404, 2.169, 10.225], [7.645, 10.108, 9.925], [6.706, 8.83, 6.554], [8.045, 3.649, 6.25], [2.654, 9.208, 11.891], [3.178, 6.951, 14.784], [3.29, 5.213, 6.212], [9.748, 7.412, 11.301], [0.214, 1.43, 12.754], [4.305, 6.332, 9.587], [2.7, 1.596, 11.059], [5.604, 4.015, 9.333], [2.539, 0.006, 10.949], [5.122, 3.909, 18.268], [1.117, 7.121, 7.263], [6.505, 6.58, 13.293], [1.428, 1.684, 5.669], [7.371, 4.934, 5.422], [9.78, 4.975, 8.515], [9.899, 2.331, 11.665], [6.162, 5.963, 5.911], [6.855, 2.518, 6.273], [9.676, 9.382, 6.817], [8.59, 4.231, 7.69], [10.389, 1.69, 6.237], [6.696, 8.807, 9.596], [3.717, 4.89, 7.742], [0.492, 8.458, 6.572], [8.466, 6.538, 10.891], [9.066, 5.342, 9.946], [5.446, 2.444, 9.673], [10.228, 8.777, 12.037], [3.602, 8.943, 23.606], [9.692, 9.649, 18.076], [9.123, 3.768, 18.233], [2.685, 1.955, 15.295], [1.853, 2.542, 23.176], [1.854, 7.792, 23.174], [1.858, 4.272, 19.425], [7.105, 6.502, 23.543], [0.85, 9.347, 17.078], [3.602, 5.128, 22.076], [5.353, 7.791, 23.175], [3.228, 2.598, 19.678], [5.573, 0.708, 18.666], [8.455, 9.781, 16.318], [7.168, 5.364, 19.999], [0.107, 10.378, 22.075], [3.352, 10.256, 19.927], [0.083, 10.429, 19.877], [0.101, 3.693, 23.6], [5.352, 9.258, 21.787], [1.815, 1.096, 19.391], [5.347, 2.401, 19.689], [5.419, 5.926, 19.201], [3.752, 2.914, 16.786], [8.807, 5.736, 18.933], [0.918, 6.531, 16.122], [0.104, 6.504, 23.542], [3.604, 1.253, 23.549], [1.854, 4.007, 21.784], [4.424, 9.393, 18.394], [6.891, 0.613, 17.027], [8.855, 9.262, 21.783], [1.855, 1.28, 21.594], [8.856, 6.533, 21.588], [8.853, 2.54, 23.169], [0.104, 8.945, 23.6], [9.978, 2.94, 16.418], [7.1, 3.691, 23.596], [5.35, 1.279, 21.588], [7.104, 1.252, 23.54], [7.506, 7.673, 16.394], [9.137, 2.1, 19.554], [5.353, 6.53, 21.591], [0.301, 1.252, 15.217], [5.351, 2.541, 23.17], [8.852, 4.01, 21.781], [8.859, 1.282, 21.587], [0.103, 5.127, 22.074], [1.856, 6.529, 21.591], [7.103, 10.375, 22.074], [2.008, 3.782, 17.536], [3.603, 3.694, 23.602], [5.53, 9.16, 10.677], [7.102, 5.127, 22.074], [3.603, 10.376, 22.08], [6.002, 9.278, 16.853], [5.305, 7.864, 19.174], [0.122, 5.378, 19.8], [8.231, 0.535, 18.599], [3.574, 5.307, 19.922], [1.856, 9.256, 21.782], [8.854, 7.794, 23.171], [2.924, 0.849, 17.575], [3.603, 6.502, 23.546], [0.104, 1.252, 23.546], [5.351, 4.008, 21.78], [0.564, 2.721, 19.922], [7.104, 8.943, 23.6], [6.966, 6.117, 17.601], [0.604, 3.758, 14.867], [0.148, 1.375, 17.771], [8.228, 2.009, 15.919], [1.688, 0.366, 16.21], [1.483, 2.406, 13.962], [3.912, 9.517, 12.893], [2.393, 4.64, 13.027], [9.224, 9.235, 13.173], [9.044, 7.265, 15.259], [6.682, 6.274, 14.893], [8.938, 4.629, 15.752], [0.228, 5.967, 13.188], [3.724, 5.444, 14.058], [10.171, 5.878, 14.976], [3.221, 8.127, 17.427], [8.928, 7.722, 18.18], [2.156, 7.934, 16.021], [2.363, 9.623, 15.172], [6.458, 8.216, 13.217], [7.252, 2.659, 19.939], [4.311, 4.352, 15.466], [8.986, 0.518, 14.16], [5.645, 9.594, 12.435], [5.598, 2.045, 16.351], [5.065, 5.925, 12.919], [6.723, 3.949, 15.537]]}, "structure_after_r2SCAN": {"cell_angstrom": [10.5, 10.5, 29.0], "elements": "O O O O O O O O O Si O O Si Si O Si Si Si O O O O O O O Si O O O O O Si O O O O O O O O O O Si Si Si O Si O O O Si O O O Si Si O O Si Si Si O Si O Si Si O O Si O Si Si O Hf O O Hf Hf Hf O O Hf Hf O O O O Hf O O O O Hf Hf Hf Hf Hf O O O O Hf Hf O O O Hf O Hf O O O Hf Hf O O Hf O O Hf O Hf O O O Hf Hf O O O O O O Hf O O O O O O O O O O Ti Ti O O O O O O O Ti Ti O O Ti O O O O Ho Ti O O Ho", "tags": "01101110110101000101001000100111001000011100110111111101000100000100111121112212122111121122111111222112222212221121222222121221111122122212111111111111111111111111111", "positions_angstrom": [[2.528, 2.356, 7.936], [3.025, 7.839, 11.011], [6.698, 0.511, 12.959], [9.384, 2.866, 5.663], [2.725, 1.729, 12.455], [0.084, 3.76, 11.582], [8.463, 2.332, 12.502], [5.701, 1.542, 8.321], [3.968, 2.09, 10.18], [2.778, 6.773, 9.867], [9.777, 0.232, 5.933], [1.856, 5.616, 10.644], [1.121, 2.605, 8.71], [6.819, 2.122, 12.482], [4.651, 5.591, 5.394], [5.046, 5.304, 8.548], [5.757, 1.38, 6.709], [9.157, 0.013, 9.752], [10.267, 6.33, 7.749], [6.291, 3.122, 13.582], [6.161, 8.542, 8.051], [0.676, 4.146, 8.554], [7.692, 5.967, 12.12], [8.3, 8.687, 6.382], [2.06, 7.514, 8.534], [2.782, 2.344, 6.318], [1.251, 8.892, 12.507], [6.246, 7.569, 5.608], [6.214, 5.723, 7.516], [10.166, 9.842, 10.774], [9.29, 1.616, 10.17], [1.189, 4.934, 12.003], [2.756, 3.814, 5.63], [6.211, 10.37, 6.234], [6.395, 2.161, 10.926], [10.495, 1.789, 7.869], [9.468, 9.701, 8.388], [2.093, 6.323, 6.224], [4.251, 1.66, 6.095], [7.534, 7.43, 9.944], [1.378, 2.084, 10.192], [7.592, 10.112, 9.882], [6.706, 8.83, 6.554], [8.045, 3.649, 6.25], [2.664, 9.182, 11.766], [3.246, 6.528, 14.506], [3.29, 5.213, 6.212], [9.845, 7.358, 11.217], [0.158, 1.346, 12.575], [4.348, 6.369, 9.551], [2.706, 1.431, 10.892], [5.601, 4.012, 9.331], [2.588, -0.154, 10.639], [5.417, 3.486, 17.903], [1.117, 7.121, 7.263], [6.46, 6.336, 13.128], [1.428, 1.684, 5.669], [7.371, 4.934, 5.422], [9.78, 4.975, 8.515], [9.833, 2.31, 11.564], [6.162, 5.963, 5.911], [6.855, 2.518, 6.273], [9.676, 9.382, 6.817], [8.59, 4.231, 7.69], [10.389, 1.69, 6.237], [6.71, 8.767, 9.579], [3.717, 4.89, 7.742], [0.492, 8.458, 6.572], [8.529, 6.52, 10.841], [9.082, 5.296, 9.933], [5.435, 2.442, 9.66], [10.223, 8.75, 11.959], [3.741, 8.399, 23.192], [9.753, 9.216, 17.65], [9.149, 3.188, 18.056], [2.683, 1.683, 15.052], [1.992, 1.998, 22.762], [1.992, 7.247, 22.76], [1.884, 3.849, 19.018], [7.244, 5.958, 23.128], [0.9, 8.965, 16.596], [3.741, 4.583, 21.661], [5.492, 7.246, 22.76], [3.342, 2.182, 18.902], [5.657, 0.307, 18.322], [8.509, 9.472, 15.96], [7.34, 4.9, 19.571], [0.245, 9.834, 21.661], [3.469, 9.819, 19.543], [0.221, 9.91, 19.474], [0.24, 3.149, 23.185], [5.49, 8.714, 21.372], [1.911, 0.607, 18.996], [5.491, 1.992, 19.361], [5.555, 5.502, 18.873], [3.814, 2.446, 16.566], [8.89, 5.224, 18.338], [0.955, 6.251, 15.944], [0.243, 5.959, 23.128], [3.743, 0.709, 23.134], [1.992, 3.463, 21.37], [4.535, 8.979, 18.004], [6.968, 0.267, 16.713], [8.994, 8.718, 21.368], [1.994, 0.736, 21.18], [8.995, 5.988, 21.174], [8.992, 1.996, 22.755], [0.243, 8.401, 23.186], [10.162, 2.65, 16.296], [7.239, 3.147, 23.181], [5.488, 0.734, 21.174], [7.243, 0.708, 23.125], [7.513, 7.35, 16.06], [9.269, 1.548, 19.238], [5.492, 5.986, 21.176], [0.372, 0.987, 14.963], [5.49, 1.997, 22.755], [8.991, 3.466, 21.367], [8.997, 0.738, 21.172], [0.241, 4.582, 21.66], [1.994, 5.985, 21.177], [7.242, 9.831, 21.659], [1.698, 3.31, 17.149], [3.742, 3.15, 23.188], [5.547, 9.026, 10.678], [7.241, 4.583, 21.66], [3.742, 9.832, 21.666], [6.054, 8.929, 16.473], [5.394, 7.45, 18.795], [0.186, 4.931, 19.346], [8.278, 0.002, 18.318], [3.703, 4.766, 19.51], [1.995, 8.711, 21.368], [8.993, 7.249, 22.756], [2.992, 0.297, 17.18], [3.742, 5.958, 23.132], [0.242, 0.708, 23.132], [5.489, 3.464, 21.366], [0.711, 2.232, 19.582], [7.242, 8.399, 23.185], [6.935, 5.716, 17.227], [0.407, 3.534, 14.567], [0.146, 0.913, 17.48], [8.258, 1.772, 15.757], [1.795, -0.035, 15.778], [1.483, 2.232, 13.74], [3.921, 9.588, 12.737], [2.409, 4.229, 12.895], [9.163, 9.102, 13.077], [9.042, 6.954, 14.901], [6.656, 5.918, 14.692], [9.092, 4.538, 16.061], [0.422, 5.863, 13.074], [3.847, 5.009, 13.877], [10.23, 5.614, 14.815], [3.279, 7.713, 17.125], [8.935, 7.326, 17.735], [2.25, 7.575, 15.71], [2.578, 9.226, 14.837], [6.326, 7.984, 13.202], [7.358, 2.121, 19.632], [4.333, 4.038, 15.397], [8.986, 0.441, 13.97], [5.671, 9.468, 12.42], [5.571, 1.62, 16.043], [5.087, 5.615, 12.663], [6.721, 3.719, 15.648]]}, "notes_on_the_results": {"known_limit": "Where our DFT code holds a lanthanide's 4f shell in the core, it uses pslibrary's PAW files with an added f projector. That projector was set by agreement with VASP, so a repeat in VASP isn't wholly independent. "}, "run_times": ["melt and quench of 2 cells with the learned potential PET-MAD, 64 runs (167 atoms): 1,998 to 6,622 s each on 4 vCPUs (AMD EPYC, Intel Xeon).", "r²SCAN relaxation in our DFT code, 128 runs (167 atoms): 124 to 1,223 s each on 16 vCPUs (AMD EPYC, Intel Xeon).", "HSE06 single point in our DFT code, 4 runs (167 atoms): 518 to 1,206 s each on 16 vCPUs (AMD EPYC, Intel Xeon)."]}